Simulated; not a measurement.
{"formula": "Li3Cd2RuO6", "space_group": "C2/m", "property": "band gap", "method": {"name": "HSE06, without phonons or spin–orbit coupling", "program": "dft", "known_error": "In our one test on a magnet of a 4d or 5d metal HSE06's gap was about 2 eV wider than the measured one, and in 44 magnetic insulators of 3d metals it missed by 0.7 eV on average."}, "notes": ["Whether the gap is direct is judged in the zone of the magnetic cell, which is twice as large as the crystal's primitive cell and folds its bands.", "Excitations within a partly filled d shell can absorb light far below this gap.", "The remaining notes are on the crystal's structure and ground state.", "r²SCAN can choose the wrong magnetic order, or give one to a crystal that really has none."], "caution": "The crystal's structure or ground state is in some doubt; see the notes after the results.", "values": {"band_gap_eV": 2.51, "gap_type": "indirect", "least_direct_gap_eV": 2.58}, "structure": {"cell": {"a": 5.458, "b": 9.835, "c": 5.158, "beta": 108.98}, "sites": [["Li", "2a", 0, 0, 0], ["Li", "4g", 0, 0.3681, 0], ["Cd", "4h", 0, 0.1713, 0.5], ["Ru", "2d", 0, 0.5, 0.5], ["O", "4i", 0.2757, 0, 0.7316], ["O", "8j", 0.2152, 0.3593, 0.7412]], "relaxed_in": "r²SCAN", "starting_structure": "a calculated one from the Alexandria database"}, "ground_state": {"method": "r²SCAN", "program": "dft", "energy_above_hull_meV_per_atom": 69, "band_gap_eV": 1.31, "magnetic_order": "antiferromagnetic"}, "notes_on_the_results": {"notes": ["The remaining notes are on the crystal's structure and ground state.", "A non-collinear magnetic order, of which none was calculated, is likely to be lower.", "The ground state leaves out spin–orbit coupling, which is strong on Ru, and can change or remove the moments, and with them the order and any gap."]}, "run_times": {"this_property": ["HSE06 single point with band energies (24 atoms, 32 k-points, bands at 7 k-points, spin-polarised): 83 s on 16 vCPUs (Intel Xeon)."]}}